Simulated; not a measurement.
{"formula": "CsMnP", "space_group": "P4/nmm", "property": "electronic permittivity and Born charges", "method": {"name": "HSE06 perturbation theory, with the ions held, on the structure from r²SCAN+rVV10, in its magnetic order", "program": "dft", "known_error": "In our tests of HSE06 on 15 magnetic insulators, beside four in which it gave no value or didn't finish, the electronic permittivity was typically 6% from the measured one, and no crystal's mean error was much over 10%, except in two compounds of Eu, whose values were 20 and 51% too high, but no tested crystal was made of layers or chains."}, "notes": ["The indices and the reflectance, at normal incidence, hold well below the gap and above the vibrations, and the polarisability is by Clausius and Mossotti's relation. A single permittivity is a mean over directions, and the single index and the reflectance follow from the mean electronic permittivity. The principal indices are listed lowest first, and the birefringence is their spread.", "Tensors have x along a and y in the plane of a and b, and a Born tensor is that of the atom at its site's listed position, with a row for each direction of the field.", "The structure's stability wasn't tested in HSE06.", "The remaining notes are on the crystal's structure and ground state.", "Without a U, the gap in r²SCAN+rVV10 of a compound with moments on an open d shell can be several times too narrow.", "r²SCAN+rVV10 can choose the wrong magnetic order, or give one to a crystal that really has none."], "caution": "Some of these results are doubtful; see the notes after them.", "values": {"electronic_permittivity": 6.98, "refractive_index": 2.64, "principal_refractive_indices": [2.366, 2.769, 2.769], "birefringence": 0.403, "reflectance_below_the_gap": 0.203, "electronic_polarisability_Å3_per_formula_unit": 12.5, "electronic_permittivity_tensor": [[7.67, 0, 0], [0, 7.67, 0], [0, 0, 5.6]], "born_charges_e": [{"site": "Cs", "mean": 1.29, "tensor": [[1.26, 0, 0], [0, 1.26, 0], [0, 0, 1.35]]}, {"site": "Mn", "mean": 1.23, "tensor": [[1.7, 0, 0], [0, 1.7, 0], [0, 0, 0.28]]}, {"site": "P", "mean": -2.51, "tensor": [[-2.95, 0, 0], [0, -2.95, 0], [0, 0, -1.63]]}]}, "structure": {"origin_choice": 2, "cell": {"a": 4.222, "c": 8.854}, "sites": [["Cs", "2c", 0.25, 0.25, 0.3483], ["Mn", "2a", 0.75, 0.25, 0], ["P", "2c", 0.25, 0.25, 0.8519]], "relaxed_in": "r²SCAN+rVV10", "starting_structure": "a measured one from the Crystallography Open Database"}, "ground_state": {"method": "r²SCAN+rVV10", "program": "dft", "energy_above_hull_meV_per_atom": 0, "magnetic_order": "antiferromagnetic"}, "notes_on_the_results": {"notes": ["Where the gap without exact exchange is narrow or closed, as it is here, HSE06's electronic permittivity can be far off."]}, "run_times": {"this_property": ["HSE06 single point (24 atoms, 25 k-points, spin-polarised): 51 s on 16 vCPUs (AMD EPYC).", "HSE06 DFPT permittivity and Born charges with their ground state (24 atoms, 25 k-points, further k-points of its own for the field's response, spin-polarised): 13 min on 32 vCPUs (AMD EPYC).", "Together these used 7.2 vCPU-hours."]}}